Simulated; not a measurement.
{"reaction": "[MoO₂F₄]²⁻ + H⁺ + e⁻ ⇌ [MoOF₄(OH)]²⁻", "what": "Reduction of Mo(VI) with 4 × fluoride, at a net charge of −2, to Mo(V), with a proton for each electron", "ligand": {"name": "fluoride", "as_a_neutral_molecule": "HF", "SMILES_without_its_movable_protons,_and_with_its_donors_numbered": "[F-:1]"}, "about": "An equilibrium in water at 25 °C and infinite dilution, of the sort that decides what wet etches, cleans and polishes dissolve and keep in solution. A complex here has one central atom, and is given in its lowest form found, with whatever number of bound waters that has. Ions and ligands are crossed to fill series, so many of these species would really precipitate, polymerise or react further, or form too slowly to be seen, and none of that is considered.", "series": ["Reduction of M(VI) with 4 × fluoride, at a net charge of −2, to M(V), with a proton for each electron", "Reduction of Mo(VI) with 4 × L, at a net charge of −2, to Mo(V), with a proton for each electron", "Reduction of Mo(VI) with n × fluoride, at a net charge of −2, to Mo(V), with a proton for each electron", "Reduction of Mo(VI) with 4 × fluoride, at a net charge of q, to Mo(V), with a proton for each electron"], "method": {"solvent": "There are two models of the water, both inside a continuum. The fuller one gives each solute 12 explicit outer waters, beyond any that are bound to its centre. The other has no outer waters. The continuum has no hydrogen bonds, and hydrates small or highly charged ions too weakly, so without outer waters a reaction that neutralises charge is often too favourable by many powers of ten.", "structures": "The learned potential OrbMol-v2, with a cheap continuum and corrections from DFT, searched the number of bound waters, the donors, the protons' places, the shape and the conformation. The lowest forms were then relaxed in B3LYP-D4 by PySCF, in C-PCM water with SMD's radii, with def2-SVP on H to F, def2-TZVP on heavier atoms (less the main groups' f functions), and diffuse functions on N, chalcogens and halogens. They were ranked by their free energy in ωB97M-V, the main method, less 8 kJ/mol for each bound water, which is our estimate of its gain from outer waters. The lowest was given outer waters, as were any close second and any likely form with one or two more bound waters, which may last only among outer ones. The lowest of those was then taken, by that method and the potential's vibrations, or by DFT's own where those were in doubt. It's used in every method. The model with no outer waters uses the form from which that cluster was begun, which needn't be its own lowest. Except under its clusters, a species is described below as it is with no outer waters.", "outer_waters": "The learned potential searched about 250 arrangements of the outer waters on that form, and B3LYP-D4 relaxed the whole of the likeliest cluster in which the solute keeps its protons and ligands. Its vibrations are from one-sided differences of DFT's forces, less the potential's estimate of their anharmonic error. A solute X has the chemical potential of X(H₂O)₁₂, less that of (H₂O)₁₂ at a twelfth of the liquid's concentration. One minimum so stands for the liquid's many arrangements. Bound waters may come off as it relaxes, which leaves more than 12 outer ones, and those further ones are subtracted at water's own chemical potential. The solute's conformation isn't searched again among the waters, so it may keep an inner hydrogen bond that they would really open. A free ligand, or an ion with only water's ligands, usually has the mean of two or three independent searches. Any CCSD(T) value with outer waters is ωB97M-V's, plus what CCSD(T) changes in the reaction without them, in which each proton is for this counted as H₃O⁺ less H₂O. There is none if a species has another form among the waters.", "free_energies": "All methods share the terms for nuclear motion: a rigid rotor with B3LYP-D4's unscaled harmonic vibrations, from differences of its forces, with Grimme's free-rotor entropy for modes under about 100 cm⁻¹. Small imaginary wavenumbers, which waters' nearly free turns often give, count as real. The terms include the spin's multiplicity and the symmetry number, which for a complex and its clusters is that of its donors on the nearest ideal polyhedron, halved if it's chiral and its ligand isn't. A linear complex has the whole molecule's, if that is larger. Other forms, conformers and orbital degeneracy aren't counted. Solutes are at 1 mol/L, and water is the pure liquid.", "stand_ins": "So it searched again, with a closed-shell element standing in for the centre, for the forms and outer waters of [MoO₂F₄]²⁻, and for the forms and outer waters of [MoOF₄(OH)]²⁻. DFT relaxed both results with the real element, and the second was taken if it was clearly lower or a new form.", "energies": "Final energies are single points by PySCF, in the def2-TZVPD basis with density fitting, in SMD's continuum of water at 25 °C, with SMD18's radii for Br and I and at least 2 Å for each metal. Elements past Kr have def2's scalar-relativistic core potentials, and there is no other relativity, no spin–orbit coupling and no counterpoise correction. The second continuum is C-PCM, with 1.2 times the van der Waals radii (1.32 Å for H, and at least 2.4 Å for metals) and no surface tensions. The values in a vacuum are on the same structures. There most ions with two or more negative charges don't bind their last electrons, which only the basis holds in. Open shells are unrestricted. Several fillings of the centre's open shell were tried where its levels lie close.", "water": "With outer waters, a water molecule's chemical potential is the step from (H₂O)₁₂ to (H₂O)₁₃, by the means of about 16 searches of each. Without them, it's that of one molecule in the continuum, at 55.34 mol/L.", "electrons": "The electron is at the standard hydrogen electrode, with H₂ gas at 1 bar calculated in the same method.", "properties": "Charges, spins and Wiberg's bond orders are of ωB97M-V's orbitals in SMD, in intrinsic atomic orbitals that are built on the free atoms' Hartree–Fock orbitals. The frontier levels are that calculation's too, where the lowest empty one is often a diffuse state, and the dipole is about the centre of mass.", "tests": "Of 464 species that were searched again with twice the starts, 13 came out over 14 kJ/mol lower with outer waters, which is 2.5 powers of ten in a constant, and 13 as much higher. The largest fall was 25 kJ/mol. Of 925 searches of outer waters on ions that had several, 1 ended over 25 kJ/mol above their middle one, or the lower of two. Such a stray is left out, but wouldn't be noticed in a complex with a ligand, which nearly always has only one. In 189 reactions with no outer waters, ωB97M-V/def2-QZVPPD was 2.9 kJ/mol from the main method on average (4.2% of their free energies' mean size). In 189 reactions with no outer waters, ωB97M-V by Psi4 was 0.9 kJ/mol from the main method on average (1.3% of their free energies' mean size).", "runs": "The runs below include those on rival forms, whose warnings needn't apply to the forms that are used."}, "results": [{"model": "with 12 outer waters", "equation": "[MoO₂F₄]²⁻ + H⁺ + e⁻ ⇌ [MoOF₄(OH)]²⁻", "known_error": "Against 76 potentials that were measured, or follow from measured constants, ωB97M-V's values with 12 outer waters were 0.20 V off on average (34% of their mean size), with a mean error of +0.12. The other methods' average misses were: PBE0-D3(BJ) 0.19, r²SCAN-D4 0.31, CCSD(T) 0.08 (on 12). Between like-charged cases that differ only in the ion or the ligand, the 104 changes were off by 35% of their measured mean size, and 96% of the 83 of 0.2 V or more had the right sign. Within one oxidation state, the 46 changes were off by 14% of their measured mean size, and 100% of the 35 of 0.2 V or more had the right sign. The check of ωB97M-V, whose marks were 0.3 V, 50% and 85%, was passed. For the 2 with this case's charges, the mean error was −0.12. Too few have this ion or this ligand to give an error for those.", "scatter": "Independent searches of one solute's outer waters scatter by about 6 kJ/mol, which here is a standard deviation of about 0.08 in the value.", "standard potential against the hydrogen electrode, in V": {"ωB97M-V": 0.35, "PBE0-D3(BJ)": 0.26, "r²SCAN-D4": -0.13}, "agreement": "The 3 methods differ in sign, and span 0.48, or 137% of ωB97M-V's value. They share the structures and the model of the water, whose errors aren't in that spread."}, {"model": "with no outer waters", "equation": "[MoO₂F₄]²⁻ + H⁺ + e⁻ ⇌ [MoOF₄(OH)]²⁻", "known_error": "Against 76 potentials that were measured, or follow from measured constants, ωB97M-V's values with no outer waters were 0.47 V off on average (83% of their mean size), with a mean error of +0.43. The other methods' average misses were: PBE0-D3(BJ) 0.36, r²SCAN-D4 0.27, LC-ωPBE-D3(BJ) 0.44, CCSD(T) 0.29 (on 12). Between like-charged cases that differ only in the ion or the ligand, the 104 changes were off by 29% of their measured mean size, and 99% of the 83 of 0.2 V or more had the right sign. Within one oxidation state, the 46 changes were off by 18% of their measured mean size, and 100% of the 35 of 0.2 V or more had the right sign. The check of ωB97M-V, whose marks were 0.3 V, 50% and 85%, was missed. For the 2 with this case's charges, the mean error was −0.19. Too few have this ion or this ligand to give an error for those.", "standard potential against the hydrogen electrode, in V": {"ωB97M-V": 0.36, "PBE0-D3(BJ)": 0.2, "r²SCAN-D4": -0.18, "LC-ωPBE-D3(BJ)": 0.43}, "agreement": "The 4 methods differ in sign, and span 0.61, or 169% of ωB97M-V's value. They share the structures and the model of the water, whose errors aren't in that spread.", "in_another_continuum": {"ωB97M-V in C-PCM": 0.34}}], "change_per_unit_of_pH_V": -0.059, "free_energy's_parts_kJ_per_mol, with H₂ as the reductant": {"ωB97M-V energy in a vacuum": -45.7, "ωB97M-V SMD solvation": -10.7, "B3LYP-D4 nuclear motion, with spin and symmetry": 21.9, "total with no outer waters": -34.4, "ωB97M-V change to the model with outer waters": 1.0, "total with 12 outer waters": -33.4}, "species": [{"species": "[MoO₂F₄]²⁻", "spin": "singlet", "coordination_number": 6, "shape": "octahedral", "opposite_each_other": ["F and F", "F and O", "F and O"], "bonds_to_the_centre": [{"donor": "F", "B3LYP-D4_lengths_Å": [1.948, 1.949, 2.056, 2.056], "ωB97M-V_bond_orders": [0.53, 0.53, 0.37, 0.37]}, {"donor": "O", "B3LYP-D4_lengths_Å": [1.72, 1.72], "ωB97M-V_bond_orders": [1.68, 1.68]}], "ωB97M-V_charges_e": {"Mo": 2.02, "F, on average": -0.66, "O, on average": -0.68}, "ωB97M-V_levels_eV": {"highest filled": -10.392, "lowest empty": 0.197}, "ωB97M-V_dipole_D": 2.56, "ωB97M-V_SMD_solvation_energy_kJ_per_mol": -856.8, "B3LYP-D4_zero_point_energy_kJ_per_mol": 34.8, "symmetry_number": 2, "searched": {"relaxations by the learned potential": 704, "constitutions ranked by DFT": 14, "forms that DFT began to relax": 14}, "B3LYP-D4_harmonic_wavenumbers_cm⁻¹": "112 164 189 234 258 280 286 287 372 378 412 510 522 870 944", "B3LYP-D4_atoms_Å": "Mo 0.000 0.000 0.000; F -0.588 1.061 1.525; F 1.875 0.316 0.782; F 0.931 -1.266 -1.153; F 0.125 -1.509 1.390; O 0.220 1.350 -1.043; O -1.576 -0.537 -0.429", "its_clusters_with_outer_waters": [{"hydrogen_bonds_given_to_the_outer_waters": 0, "hydrogen_bonds_taken_from_them": 7, "ωB97M-V_charge_on_them_e": -0.37, "B3LYP-D4_bonds_to_the_centre_Å": {"F": [1.941, 1.942, 2.105, 2.109], "O": [1.702, 1.71]}, "ωB97M-V_chemical_potential_less_that_with_no_outer_waters_kJ_per_mol": -15.5}], "the_first_cluster's_B3LYP-D4_atoms_Å": "Mo 0.000 0.000 0.000; F -0.801 0.484 1.701; F 1.704 -0.201 1.221; F 1.125 -0.929 -1.280; F -0.241 -1.959 0.742; O 0.502 1.577 -0.430; O -1.469 -0.167 -0.844; O 1.612 1.075 5.349; H 0.836 0.540 5.071; H 2.324 0.404 5.464; O -1.982 -2.506 2.731; H -1.382 -2.369 1.964; H -1.546 -1.990 3.439; O -4.093 -0.891 1.951; H -4.896 -1.269 2.339; H -3.365 -1.487 2.254; O 2.302 1.936 2.797; H 2.089 1.171 2.220; H 2.063 1.644 3.710; O -1.909 3.700 1.897; H -0.946 3.850 2.074; H -2.346 4.515 2.186; O 2.001 -1.871 3.270; H 1.889 -2.751 2.854; H 1.963 -1.249 2.504; O 3.029 -2.938 -0.711; H 2.569 -3.392 0.026; H 2.420 -2.213 -0.944; O 0.774 4.088 2.209; H 1.322 3.286 2.428; H 0.996 4.738 2.892; O -0.322 -0.668 4.202; H -0.510 -0.146 3.398; H 0.467 -1.201 3.945; O 1.437 -3.885 1.430; H 0.740 -3.243 1.150; H 1.001 -4.749 1.480; O -1.706 3.416 -0.877; H -1.854 3.550 0.087; H -0.941 2.813 -0.900; O 3.548 -0.944 5.321; H 3.060 -1.387 4.584; H 3.501 -1.564 6.064"}, {"species": "[MoOF₄(OH)]²⁻", "spin": "doublet", "spins_tried": ["doublet"], "ωB97M-V_⟨S²⟩": 0.756, "coordination_number": 6, "shape": "octahedral", "opposite_each_other": ["F and F", "F and O", "F and OH"], "bonds_to_the_centre": [{"donor": "F", "B3LYP-D4_lengths_Å": [1.981, 1.983, 2.02, 2.055], "ωB97M-V_bond_orders": [0.51, 0.5, 0.45, 0.38]}, {"donor": "O", "B3LYP-D4_lengths_Å": [1.707], "ωB97M-V_bond_orders": [1.79]}, {"donor": "OH", "B3LYP-D4_lengths_Å": [1.978], "ωB97M-V_bond_orders": [0.66]}], "ωB97M-V_charges_e": {"Mo": 1.92, "F, on average": -0.68, "O": -0.66, "OH": -0.54}, "ωB97M-V_spin_on_the_centre": 0.95, "most_positive_proton": {"on": "O", "ωB97M-V_charge_e": 0.382, "B3LYP-D4_bond_length_Å": 0.97}, "ωB97M-V_levels_eV": {"highest filled": -8.205, "lowest empty": 0.789}, "ωB97M-V_dipole_D": 3.52, "ωB97M-V_SMD_solvation_energy_kJ_per_mol": -867.5, "B3LYP-D4_zero_point_energy_kJ_per_mol": 60.2, "symmetry_number": 1, "searched": {"relaxations by the learned potential": 352, "constitutions ranked by DFT": 7, "forms that DFT began to relax": 14}, "B3LYP-D4_harmonic_wavenumbers_cm⁻¹": "126 147 171 197 230 242 258 271 285 329 378 446 487 490 556 758 932 3768", "B3LYP-D4_atoms_Å": "Mo 0.000 0.000 0.000; F 1.695 1.150 0.163; F -0.376 1.376 -1.431; F -0.703 1.234 1.384; F 1.080 -1.052 -1.285; O -1.478 -0.801 -0.295; O 0.756 -1.132 1.434; H 0.536 -0.824 2.328", "its_clusters_with_outer_waters": [{"hydrogen_bonds_given_to_the_outer_waters": 1, "hydrogen_bonds_taken_from_them": 9, "ωB97M-V_charge_on_them_e": -0.41, "B3LYP-D4_bonds_to_the_centre_Å": {"F": [1.994, 2.005, 2.019, 2.048], "O": [1.699], "OH": [1.966]}, "ωB97M-V_chemical_potential_less_that_with_no_outer_waters_kJ_per_mol": -14.5}], "the_first_cluster's_B3LYP-D4_atoms_Å": "Mo 0.000 0.000 0.000; F 1.944 0.403 -0.502; F -0.328 1.439 -1.378; F 0.330 1.385 1.413; F 0.081 -1.291 -1.518; O -1.650 -0.173 0.369; O 0.753 -1.352 1.211; H 0.228 -2.171 1.358; O -1.900 -3.058 -2.212; H -1.762 -3.762 -1.529; H -1.162 -2.436 -2.054; O -2.516 0.953 -2.973; H -2.974 0.233 -2.488; H -1.727 1.147 -2.426; O -0.947 -3.415 1.992; H -0.604 -3.930 2.738; H -1.547 -2.732 2.391; O -3.695 -1.127 -1.405; H -3.197 -0.786 -0.639; H -3.144 -1.891 -1.706; O -2.462 -1.320 2.858; H -2.486 -0.936 1.961; H -1.812 -0.736 3.318; O 1.311 -5.453 -0.778; H 1.753 -5.672 0.056; H 1.687 -4.574 -1.047; O 2.208 -3.044 -1.655; H 2.890 -2.556 -1.136; H 1.434 -2.445 -1.641; O 3.102 -1.388 2.427; H 3.101 -2.030 3.152; H 2.186 -1.424 2.025; O 3.942 -1.368 -0.257; H 3.280 -0.652 -0.396; H 3.863 -1.543 0.703; O -1.373 -4.943 -0.284; H -0.430 -5.169 -0.470; H -1.324 -4.412 0.543; O -0.583 0.471 3.870; H -0.240 0.828 3.024; H 0.181 0.029 4.271; O 2.792 1.392 2.774; H 2.989 0.431 2.747; H 1.956 1.464 2.275"}], "run_times": ["a search by a learned potential (OrbMol-v2, with a cheap continuum), with single points by B3LYP-D4 in C-PCM water in PySCF, 2 runs (3 to 10 atoms): 18 to 63 s each on 8 vCPUs (AMD EPYC).", "relaxation of the likeliest forms by B3LYP-D4 in C-PCM water, in PySCF, 3 runs (3 to 7 atoms): 17 to 169 s each on 4 vCPUs (AMD EPYC, Intel Xeon).", "a search by a learned potential (OrbMol-v2, with a cheap continuum), with single points and forces by B3LYP-D4 in C-PCM water in PySCF, 2 runs (11 to 13 atoms): 115 to 160 s each on 8 vCPUs (AMD EPYC).", "relaxation of the likeliest forms by B3LYP-D4 in C-PCM water, in PySCF, 3 runs (10 to 11 atoms): 55 to 535 s each on 8 vCPUs (AMD EPYC, Intel Xeon).", "a search by a learned potential (OrbMol-v2, with a cheap continuum and a closed-shell stand-in for the centre), with single points by B3LYP-D4 in C-PCM water in PySCF (10 atoms): 47 s on 8 vCPUs (Intel Xeon).", "a search by a learned potential (OrbMol-v2, with a cheap continuum and a closed-shell stand-in for the centre), with single points and forces by B3LYP-D4 in C-PCM water in PySCF, 2 runs (10 to 11 atoms): 98 to 236 s each on 8 vCPUs (AMD EPYC).", "vibrations by B3LYP-D4 in C-PCM water, in PySCF, 4 runs (2 to 8 atoms): 5 to 230 s each on 4 vCPUs (AMD EPYC, Intel Xeon).", "def2-TZVPD single points in PySCF, in four functionals in SMD water, and in ωB97M-V also in C-PCM and a vacuum, 6 runs (2 to 8 atoms): 5 to 213 s each on 4 vCPUs (AMD EPYC, Intel Xeon).", "a search for forms with more bound waters by a learned potential (OrbMol-v2, with a cheap continuum), with single points by B3LYP-D4 in C-PCM water in PySCF (10 atoms): 28 s on 8 vCPUs (Intel Xeon).", "a search of outer waters by a learned potential (OrbMol-v2, with a cheap continuum), 2 runs (43 to 44 atoms): 441 to 753 s each on 32 vCPUs (AMD EPYC, Intel Xeon).", "relaxation with outer waters by B3LYP-D4 in C-PCM water, in PySCF, 4 runs (43 to 44 atoms): 606 to 1,990 s each on 16 vCPUs (AMD EPYC).", "a search of outer waters by a learned potential (OrbMol-v2, with a cheap continuum), with a closed-shell stand-in for the centre, 2 runs (43 to 44 atoms): 836 to 1,026 s each on 32 vCPUs (AMD EPYC).", "vibrations with outer waters by B3LYP-D4 in C-PCM water, in PySCF, 3 runs (43 to 44 atoms): 1,793 to 4,798 s each on 32 vCPUs (AMD EPYC, Intel Xeon).", "def2-TZVPD single points in PySCF, in three functionals in SMD water, 2 runs (43 to 44 atoms): 706 to 906 s each on 16 vCPUs (AMD EPYC).", "relaxation by B3LYP-D4 in C-PCM water, in PySCF (2 atoms): 17 s on 4 vCPUs (AMD EPYC)."]}